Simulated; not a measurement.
{"film": "amorphous In–Ga oxide (In:Ga = 1:2)", "defect": "one H in an oxygen vacancy", "method": "Plane-wave PAW DFT in VASP 6.6.1, with the potentials In_d, Ga_d_GW, Zn, O and H, at 450 eV, in a periodic amorphous cell of about 72 metal atoms, made self-consistent at the one k-point (¼, ¼, ¼). Each run begins with a rough one in PBEsol, which in a charged cell gives a BRMIX warning, as it starts from neutral atoms. Every run is a single point at a structure that r²SCAN relaxed in our DFT code, in a cell that a learned potential had quenched. A defect's structure is a minimum from a search about one site. It needn't be the lowest there, nor its charge the stable one. The cell has one defect for about 100 O, and a uniform background cancels any charge. Its O are matched to the perfect film's by the least movement, which also names any vacant site, and a distance from the defect is from the nearest of that site and its H. r²SCAN and LAK are meta-GGAs, and HSE06 is a screened hybrid. A shift is a core electron's binding energy, as XPS sees it, less its element's mean in the perfect cell. An initial-state shift has no hole, and is that of the depth of r²SCAN's 1s level, for the metals too. A shift with the hole comes from the cost in total energy of taking an electron from one atom's O 1s, In 3d, Ga 2p or Zn 2p shell and out of the cell, while the valence electrons relax, without spin, and the atoms and the other core electrons are held. That cost less the 1s level's depth is set against its mean over eight O, or two atoms of that metal, drawn at random from the perfect cell, and the difference is added to the initial-state shift. A defect's cell is aligned with the perfect one on the levels of the half of the atoms that lie furthest from the defect. The atoms described are any hydroxyl's O, the nearest metal to any H on metal and, where electrons are trapped, the nearby metal or pair of metals whose spheres gain most s electrons in r²SCAN. Beside an H, those must also match the metals that hold the electrons in our DFT code. If that leaves no O or no metal, the most changed one is added, which is that within 4 Å whose 1s level the defect moves most, up or down. In, Ga and Zn count as bonded to O within 2.65, 2.35 and 2.5 Å, and to H within 2.45, 2.2 and 2.25, and H to O within 1.3.", "film's_making": "The film is modelled by 8 cubic, periodic and stoichiometric cells of 180 atoms, with no surface and no hydrogen of their own. A learned potential cooled each from a melt, at 10 K/ps from 1,900 to 700 K, at no pressure. r²SCAN relaxed the cells to zero pressure, though a cube keeps a shear stress of about 1 GPa, and aged them: it put a vacancy (neutral, and +2) or a proton at each O, or a hydride beside each metal atom, relaxed, undid that and relaxed again, and kept any form that was over 0.04 eV lower with no O–O or metal–metal bond. A wider search can still find lower ones. A sputtered or ALD film isn't made so, and its structure may differ.", "known_errors": "An initial-state shift can have the wrong sign beside a defect: in our first 450 or so defects, r²SCAN's hole added 0.4 to 1.0 eV at a hydroxyl, and took 0.3 to 1.0 eV from a metal with trapped electrons, 0.2 ± 0.1 from a hydride's metal and 0.1 ± 0.2 from an O beside a vacancy. Beside a charged defect that was alone, with no free carriers, the shifts would be roughly 0.2 eV higher for each positive charge and lower for each negative one, which can be 100% of them, and that isn't added. The few drawn atoms leave the zero of the shifts with a hole unsure by about 0.04 eV, or 8% of a shift of 0.5 eV. In five defects' cells, a cutoff of 600 eV or four k-points moved r²SCAN's shifts by at most 0.01 eV, or 2% of their mean size. Between gases, such shifts were within about 5% of those of PySCF with all electrons, though each metal had only two or three gases. No larger cell was tried, and no second code has repeated a film.", "lab_check": "Against hydroxyls' measured O 1s shifts in eight crystalline hydroxides and oxyhydroxides, r²SCAN's were 14% (0.16 eV) off on average, mostly too small, which passes our bar of 25%. LAK's and HSE06's were 12% off. In amorphous InGaZnO₄, ZnGa₂O₄ and ZnAl₂O₄, seven separations of O 1s from a metal's line, less the same in that metal's own oxide, were 92% (0.23 eV) off in r²SCAN, which misses that bar, though the sources themselves scatter by 0.1 to 0.3 eV. The shifts of metal–metal bonds in GaSe and InSe had the right sign and were 33% too small, but are too few for a test. No shift at a vacancy or a hydride was checked.", "series": "XPS shifts: single H atoms in oxygen vacancies in amorphous In–Ga oxide (In:Ga = 1:2)", "cell": {"name": "cell 8, site 72", "atoms_with_no_defect": "In24 Ga48 O108", "side_Å": 13.18, "film's_density_g/cm³": 5.82}, "charge": "−1", "hydrogen_is": "H on metal", "metals_about_the_vacant_site_in_the_perfect_film": "InGa2", "atoms_within_4_Å_of_the_defect_or_described_below,_by_their_numbers_in_this_cell,_xyz_in_Å": "the vacant site: -0.21 0.67 -1.15; H 179: 0.00 0.00 0.00; Ga 69: -1.02 0.82 0.83; Ga 42: -0.05 -0.55 -2.22; In 5: 0.18 2.17 -1.83; O 165: -0.36 2.68 0.26; O 163: -2.01 -1.00 1.24; O 175: 1.67 -1.23 -1.55; O 117: -2.11 -0.46 -2.55; O 159: -0.40 0.77 2.66; O 167: -0.53 -2.42 -1.41; O 131: 0.54 -2.68 1.00; O 89: -1.95 2.70 -2.53; Ga 40: -1.87 -2.45 0.11; Ga 60: 1.48 0.44 2.74; Ga 25: -2.45 1.15 -3.36; Ga 32: 1.39 -2.82 -0.63; O 120: -2.71 1.58 0.66; O 123: 2.80 -0.48 1.80; O 80: 0.25 -1.05 -4.04; O 162: 2.05 3.32 -1.37; O 113: 1.98 2.19 1.98; O 140: 0.66 2.79 -3.94; O 118: 3.62 0.85 -0.73; In 22: -1.50 -1.02 3.33; Ga 53: 3.32 -0.52 -1.99; Ga 54: 0.55 3.43 1.84; O 153: 1.07 -1.34 3.57", "about_this_form": ["Its H is bonded as at charge +1, and metals nearby trap the two further electrons. Except in Ga-rich films with no In, such forms nearly always lie over their site's form at +1 in HSE06, even with the Fermi level at the conduction edge."], "atoms": [{"line": "O 1s of atom 140", "is": "the most changed O within 4 Å", "neighbours_(and_how_many_O_each_metal_has)": "Ga at 1.84 Å (4 O), In at 2.02 Å (4 O), In at 2.25 Å (4 O)", "from_the_defect_Å": 3.62, "in_the_perfect_film": "Ga at 1.86 Å (4 O), In at 2.06 Å (4 O), In at 2.14 Å (5 O)", "moved_from_there_Å": 0.17, "initial-state_shift_in_r²SCAN_eV": 0.09, "of_which_the_change_from_the_perfect_film_eV": -0.59, "shift_with_the_hole_eV": {"r²SCAN": -0.18, "LAK": -0.18, "HSE06": -0.17}}, {"line": "Ga 2p of atom 69", "is": "the nearest metal to an H on metal", "neighbours": "O at 1.86, 1.93, 2.05 and 2.11 Å; H at 1.56 Å; nearest metal Ga at 3.02 Å", "from_the_defect_Å": 1.56, "in_the_perfect_film": "O at 1.86, 1.89, 1.90, 2.02 and 2.09 Å; nearest metal Ga at 3.04 Å", "moved_from_there_Å": 0.33, "initial-state_shift_in_r²SCAN_eV": -0.23, "of_which_the_change_from_the_perfect_film_eV": -0.14, "shift_with_the_hole_eV": {"r²SCAN": -0.48, "LAK": -0.44, "HSE06": -0.52}}, {"line": "In 3d of atom 5", "is": "a metal with a share of the trapped electrons", "neighbours": "O at 2.22, 2.24, 2.25 and 2.31 Å; nearest metal Ga at 2.75 Å", "from_the_defect_Å": 1.69, "in_the_perfect_film": "O at 2.11, 2.13, 2.14, 2.16 and 2.18 Å; nearest metal Ga at 3.10 Å", "moved_from_there_Å": 0.56, "s_electrons_gained_in_r²SCAN": 0.16, "initial-state_shift_in_r²SCAN_eV": 0.17, "of_which_the_change_from_the_perfect_film_eV": -0.24, "shift_with_the_hole_eV": {"r²SCAN": -0.36, "LAK": -0.36, "HSE06": -0.39}}, {"line": "Ga 2p of atom 42", "is": "a metal with a share of the trapped electrons", "neighbours": "O at 1.91, 1.98, 2.08 and 2.10 Å; nearest metal In at 2.75 Å", "from_the_defect_Å": 1.63, "in_the_perfect_film": "O at 1.85, 1.87, 1.93, 1.96 and 2.04 Å; nearest metal Ga at 3.05 Å", "moved_from_there_Å": 0.33, "s_electrons_gained_in_r²SCAN": 0.08, "initial-state_shift_in_r²SCAN_eV": 0.29, "of_which_the_change_from_the_perfect_film_eV": 0.07, "shift_with_the_hole_eV": {"r²SCAN": -0.29, "LAK": -0.28, "HSE06": -0.29}}], "other_atoms_within_4_Å": {"columns": "the atom (and its neighbours), its distance from the defect in Å, its initial-state shift in r²SCAN, and the change in that from the perfect film, in eV", "rows": ["O 165 (In2Ga2) 2.46 -0.32 -0.23", "O 163 (InGa2) 2.56 -0.38 -0.23", "O 175 (Ga3) 2.59 -0.01 -0.06", "O 117 (Ga3) 2.62 0.25 -0.15", "O 159 (InGa3, was InGa2) 2.80 0.17 0.10", "O 167 (Ga4) 2.85 0.67 -0.26", "O 131 (InGa2) 2.92 -0.55 -0.06", "O 89 (In2Ga) 3.01 -0.07 -0.38", "Ga 40 (4 O) 3.08 -0.12 -0.04", "Ga 60 (5 O) 3.15 -0.24 0.02", "Ga 25 (4 O) 3.18 -0.06 -0.26", "Ga 32 (5 O) 3.20 0.08 -0.05", "O 120 (InGa2) 3.21 -0.22 0.10", "O 123 (InGa2) 3.36 0.03 -0.09", "O 80 (InGa2) 3.40 0.07 -0.19", "O 162 (InGa2) 3.49 0.27 -0.19", "O 113 (InGa2) 3.56 -0.31 -0.10", "O 118 (Ga3) 3.79 0.74 -0.08", "In 22 (7 O, was 6 O) 3.79 0.42 -0.15", "Ga 53 (4 O) 3.82 0.32 -0.03", "Ga 54 (5 O) 3.93 -0.20 -0.15", "O 153 (In2Ga2) 3.96 -0.47 -0.11"]}, "initial-state_shifts_in_r²SCAN_of_the_cell's_107_O": {"mean_change_from_the_perfect_film_of_the_16_within_4_Å_eV": -0.16, "greatest_eV": {"here": 1.01, "at_the_same_sites_in_the_perfect_film": 0.97}, "number_over_+0.8_eV": {"here": 2, "at_the_same_sites_in_the_perfect_film": 3}}, "rough_addition_to_the_shifts_beside_the_defect_if_it_were_alone,_with_no_background_or_free_carriers,_as_a_point_charge_in_the_film's_calculated_static_permittivity_eV": -0.2, "mean_seconds_for_one_hole_on_16_vCPUs,_with_the_last_two_starting_from_r²SCAN's_orbitals": {"the start in PBEsol": 312, "r²SCAN": 484, "LAK": 833, "HSE06": 2994}, "run_times": ["r²SCAN ground state, with core levels and field gradients, in VASP, 2 runs (180 atoms): 762 to 852 s each on 16 vCPUs (AMD EPYC, Intel Xeon).", "single points with a core hole in r²SCAN, then LAK, then HSE06, in VASP, 4 runs (180 atoms): 2,758 to 7,135 s each on 16 vCPUs (AMD EPYC, Intel Xeon).", "LAK ground state, with core levels and field gradients, in VASP (180 atoms): 797 s on 16 vCPUs (Intel Xeon).", "HSE06 ground state, with core levels and field gradients, in VASP (180 atoms): 3,636 s on 16 vCPUs (AMD EPYC)."]}